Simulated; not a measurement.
{"formula": "GeO2", "space_group": "P4_12_12", "property": "lattice thermal conductivity", "of": {"temperature_K": 300}, "method": {"name": "the phonons' Boltzmann equation with three-phonon, four-phonon and isotope scattering, and wave-like tunnelling between branches, on forces from r²SCAN", "program": "The DFT code, phono3py 4.13 and FourPhonon 1.3, with our own scripts for the force constants", "known_error": "In our test of r²SCAN near 300 K on 44 crystals that are bonded in three dimensions, it lay typically 13% above single crystals' measured values and 50% above polycrystals', and one in ten was off by a factor of 2."}, "notes": ["The conductivity is a mean over directions, for the perfect lattice as it is at 0 K, whether or not that survives to this temperature.", "The force constants were fitted to the forces in 118 randomly displaced supercells, with Born charges found by perturbation theory with r²SCAN.", "The strongest bonds set the cubic forces' share, which says little of a loosely held atom.", "The carriers' medians are weighted by the heat that each mode carries, and that of the free path needn't be the product of the other two. These medians follow whichever modes still carry the heat, so more scattering can raise them.", "Branches are counted from the lowest at each wavevector.", "The phonons' mesh has 847 wavevectors, and a listed mode's share of the heat is that of all its equivalent wavevectors together. The modes nearest Γ also stand for the longer waves that the mesh misses, so their shares, and those of the lowest frequencies, depend on the mesh. The four-phonon rates are sampled at random, so the lifetime and share of a mode that is scattered mostly that way can be far off.", "Tunnelling between branches is in the conductivity, and is left out of the shares of the heat and of the medians.", "The grains' walls are taken to scatter every phonon. The values by axis within one grain have the bulk crystal's tunnelling.", "Wavevectors q are in the reciprocal axes of the conventional cell.", "The remaining notes are on the crystal's structure and ground state.", "The gap in r²SCAN is typically 20 to 30% too narrow, by our tests."], "values": {"conductivity_W_per_m_K": 6.7, "conductivity_by_axis_W_per_m_K": {"a": 5.5, "b": 5.5, "c": 9.1}, "isotopically_pure_conductivity_W_per_m_K": 6.8, "conductivity_in_100_nm_grains_W_per_m_K": 4.8, "conductivity_by_axis_within_one_100_nm_grain_W_per_m_K": {"a": 4.0, "b": 4.0, "c": 6.5}, "frequency_below_which_heat_is_carried_in_100_nm_grains_cm-1": {"50%": 77, "90%": 202}, "percent_of_heat_by_the_lowest_three_branches_in_100_nm_grains": 53, "lattice_thermal_diffusivity_mm2_per_s": 3.4, "isochoric_heat_capacity_MJ_per_m3_K": 1.97, "heat_carriers": {"median_free_path_nm": 16, "median_speed_km_per_s": 2.8, "median_lifetime_ps": 6.4, "percent_of_heat_capacity_that_carries_half_the_heat": 3.0}, "frequency_below_which_heat_is_carried_cm-1": {"50%": 59, "90%": 180}, "percent_of_heat_by_frequency_cm-1": {"0 to 25": 19, "25 to 50": 23, "50 to 75": 18, "75 to 100": 12, "100 to 125": 7, "125 to 150": 5, "150 to 175": 5, "175 to 200": 3, "200 to 225": 2, "225 to 250": 1, "over 250": 4}, "percent_of_heat_by_branch": {"1": 19, "2": 22, "3": 24, "4": 8, "5": 6, "6": 4, "7 to 36": 18}, "modes_that_carry_the_most_heat": [{"branch": 2, "at": "q = (1/11, 0, 0)", "equivalent_wavevectors": 4, "frequency_cm-1": 21, "speed_km_per_s": 3.4, "lifetime_ps": 100, "percent_of_heat": 3.7}, {"branch": 3, "at": "q = (1/11, 0, 1/7)", "equivalent_wavevectors": 8, "frequency_cm-1": 39, "speed_km_per_s": 4.3, "lifetime_ps": 32, "percent_of_heat": 3.4}, {"branch": 3, "at": "q = (0, 0, 1/7)", "equivalent_wavevectors": 2, "frequency_cm-1": 23, "speed_km_per_s": 3.5, "lifetime_ps": 120, "percent_of_heat": 2.7}, {"branch": 3, "at": "q = (1/11, 0, 0)", "equivalent_wavevectors": 4, "frequency_cm-1": 21, "speed_km_per_s": 3.5, "lifetime_ps": 58, "percent_of_heat": 2.2}, {"branch": 2, "at": "q = (1/11, 0, 1/7)", "equivalent_wavevectors": 8, "frequency_cm-1": 23, "speed_km_per_s": 2.6, "lifetime_ps": 56, "percent_of_heat": 2.1}, {"branch": 1, "at": "q = (1/11, 0, 0)", "equivalent_wavevectors": 4, "frequency_cm-1": 11, "speed_km_per_s": 1.8, "lifetime_ps": 190, "percent_of_heat": 1.9}, {"branch": 2, "at": "q = (0, 0, 1/7)", "equivalent_wavevectors": 2, "frequency_cm-1": 22, "speed_km_per_s": 3.0, "lifetime_ps": 110, "percent_of_heat": 1.8}, {"branch": 1, "at": "q = (0, 0, 1/7)", "equivalent_wavevectors": 2, "frequency_cm-1": 22, "speed_km_per_s": 3.2, "lifetime_ps": 92, "percent_of_heat": 1.7}], "heat_capacity_weighted_anharmonic_linewidth_percent_of_frequency": 2.0, "cubic_forces_at_classical_thermal_displacements_percent_of_harmonic": 15, "four_phonon_percent_of_heat_carrying_phonons_scattering": 33, "tunnelling_percent_of_conductivity": 6}, "measured": ["Measured on GeO2 (P42/mnm): thermal conductivity 52.9 W/(m K) (film, 1100 nm, along c, 300 K, time-domain thermoreflectance)."], "structure": {"cell": {"a": 4.98, "c": 7.11}, "sites": [["Ge", "4a", 0.1742, 0.1742, 0], ["O", "8b", 0.1671, 0.7742, 0.4573]], "relaxed_in": "r²SCAN", "starting_structure": "a calculated one from the Materials Project"}, "ground_state": {"method": "r²SCAN", "program": "dft", "energy_above_hull_meV_per_atom": 72, "magnetic_order": "none"}, "notes_on_the_results": {"notes": ["The conductivity would be 54% higher without four-phonon scattering, and unchanged in the relaxation-time approximation.", "Our own correction for the longest sound waves, which phono3py's mesh samples poorly, gives 10% of the conductivity.", "Tunnelling isn't calculated again for the mean values without four-phonon scattering, with one isotope of each element and in grains, but is held at 0.38 W/(m K).", "By the fitted force constants, the lowest optical mode at Γ is 71 cm⁻¹, moving the atoms mostly perpendicular to c, with 59% of its kinetic energy on O and 41% on Ge; and the lowest mode of the waves that double the cell, at R, is 46 cm⁻¹, moving the atoms mostly perpendicular to c, with 56% of its kinetic energy on Ge and 44% on O.", "A separate calculation of its harmonic spectrum, by frozen waves, found no imaginary mode at its own wavevectors.", "The remaining notes are on the crystal's structure and ground state.", "The crystal lies 72 meV per atom above another structure of this formula, one from the Materials Project in space group P4_2/mnm."]}, "run_times": {"this_property": ["Drawing of randomly displaced supercells: 1 s on 4 vCPUs (AMD EPYC).", "r²SCAN single point, 78 runs: from 9 s (36 atoms, 6 k-points) to 33 s (48 atoms, 2×2×2 k-mesh) on 4 vCPUs (AMD EPYC), summing to 24 min.", "r²SCAN single point, 44 runs (60 atoms): from 7 s (6 k-points) to 19 s (2×2×2 k-mesh) on 16 vCPUs (AMD EPYC), summing to 8.1 min.", "r²SCAN DFPT permittivity and Born charges with their ground state (12 atoms, 64 k-points, further k-points of its own for the field's response): 9 s on 16 vCPUs (AMD EPYC).", "phono3py and FourPhonon, phonon Boltzmann transport with three-phonon scattering and randomly sampled four-phonon processes, after a fit of force constants to given forces (12 atoms, 847 three-phonon q-points): 3.8 min on 16 vCPUs (AMD EPYC).", "Together these used 4.8 vCPU-hours."]}}